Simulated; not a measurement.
{"formula": "Cs2Ta3Cl9", "space_group": "C2/m", "property": "electric field gradients and quadrupole couplings", "method": {"name": "r²SCAN+rVV10", "program": "dft", "known_error": "In our tests on 74 crystals, 83 quadrupole couplings of various elements lay typically 10% from the measured ones, and within 25% four times in five, though small ones can be far off."}, "notes": ["The gradients are for atoms at rest. Vzz is the tensor's principal value of largest size. A coupling is the size of eQVzz/h, for the isotope's tabulated quadrupole moment Q (Stone, IAEA, INDC(NDS)-0833, 2021). A site's number counts its element's sites in the structure's order.", "Spin–orbit coupling is left out, which can move the gradients at and beside Ta. In our tests it moved some heavy elements' by next to nothing, and Bi's in Bi₂Se₃ by over half.", "The remaining notes are on the crystal's structure and ground state.", "The gap of a halide in r²SCAN+rVV10 is typically 25 to 35% too narrow, by our tests.", "With spin–orbit coupling a gap in r²SCAN+rVV10 is usually too narrow, so it needn't be nearer the real one than the gap without."], "caution": "Some of these results are doubtful; see the notes after them.", "structure": {"cell": {"a": 11.241, "b": 15.846, "c": 10.053, "beta": 120.37}, "sites": [["Cs", "8j", 0.1018, 0.1468, 0.326], ["Ta", "4i", 0.4126, 0, 0.1363], ["Ta", "8j", 0.1351, 0.409, 0.1358], ["Cl", "4g", 0, 0.2823, 0], ["Cl", "4i", 0.1738, 0, 0.6724], ["Cl", "4i", 0.3038, 0, 0.3046], ["Cl", "8j", 0.0568, 0.3903, 0.3228], ["Cl", "8j", 0.1931, 0.2065, 0.6918], ["Cl", "8j", 0.2352, 0.1097, 1.0004]], "relaxed_in": "r²SCAN+rVV10", "starting_structure": "a calculated one from the Alexandria database"}, "values": {"sites": {"Cs": {"Vzz_1e21_V_per_m2": -7.99, "asymmetry": 0.22, "isotope": "133Cs", "quadrupole_coupling_size_MHz": 0.663, "highest_NQR_line_MHz": 0.141}, "Ta1": {"Vzz_1e21_V_per_m2": -29.1, "asymmetry": 0.02, "isotope": "181Ta", "quadrupole_coupling_size_MHz": 2229, "highest_NQR_line_MHz": 478}, "Ta2": {"Vzz_1e21_V_per_m2": -25.0, "asymmetry": 0.27, "isotope": "181Ta", "quadrupole_coupling_size_MHz": 1914, "highest_NQR_line_MHz": 407}, "Cl1": {"Vzz_1e21_V_per_m2": -9.12, "asymmetry": 0.93, "Vzz_axis": "at 88° to its shortest bond (to Ta)", "isotope": "35Cl", "quadrupole_coupling_size_MHz": 18.0, "highest_NQR_line_MHz": 10.2}, "Cl2": {"Vzz_1e21_V_per_m2": 8.42, "asymmetry": 0.89, "Vzz_axis": "at 35° to its shortest bond (to Ta)", "isotope": "35Cl", "quadrupole_coupling_size_MHz": 16.6, "highest_NQR_line_MHz": 9.35}, "Cl3": {"Vzz_1e21_V_per_m2": 11.6, "asymmetry": 0.02, "Vzz_axis": "towards a neighbouring Ta", "isotope": "35Cl", "quadrupole_coupling_size_MHz": 22.9, "highest_NQR_line_MHz": 11.5}, "Cl4": {"Vzz_1e21_V_per_m2": -8.95, "asymmetry": 0.85, "Vzz_axis": "at 89° to its shortest bond (to Ta)", "isotope": "35Cl", "quadrupole_coupling_size_MHz": 17.7, "highest_NQR_line_MHz": 9.85}, "Cl5": {"Vzz_1e21_V_per_m2": 10.2, "asymmetry": 0.09, "Vzz_axis": "towards a neighbouring Ta", "isotope": "35Cl", "quadrupole_coupling_size_MHz": 20.2, "highest_NQR_line_MHz": 10.1}, "Cl6": {"Vzz_1e21_V_per_m2": -8.74, "asymmetry": 0.92, "Vzz_axis": "at 88° to its shortest bond (to Ta)", "isotope": "35Cl", "quadrupole_coupling_size_MHz": 17.3, "highest_NQR_line_MHz": 9.76}}}, "ground_state": {"method": "r²SCAN+rVV10", "program": "dft", "energy_above_hull_meV_per_atom": 0, "magnetic_order": "none"}, "notes_on_the_results": {"notes": ["By Löwdin's projections, Cl1's p orbital along the axis of Vzz holds 1.87 electrons, and the two across it 1.71 each on average; Cl3's p orbital along the axis of Vzz holds 1.71 electrons, and the two across it 1.90 each on average; Cl5's p orbital along the axis of Vzz holds 1.73 electrons, and the two across it 1.87 each on average. These counts move charge from anions to cations, so they compare only between sites with like neighbours, and to about 0.03 electron. In our tests an imbalance of under 0.2 electron followed the gradient poorly.", "Where the asymmetry is near 1, Vzz's sign and axis say little.", "The remaining notes are on the crystal's structure and ground state.", "The crystal's relaxation moved far from the starting structure."]}, "run_times": {"this_property": ["r²SCAN+rVV10 single point with electric field gradients (28 atoms, 60 k-points): 31 s on 16 vCPUs (Intel Xeon).", "r²SCAN+rVV10 single point (28 atoms, 60 k-points): 63 s on 16 vCPUs (Intel Xeon).", "Together these used 25 vCPU-minutes."]}}